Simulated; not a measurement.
{"formula": "Mg5Zn2Al", "space_group": "P6_3/mmc", "property": "Bader charges", "method": {"name": "r²SCAN, with Bader's analysis of the density", "program": "our DFT code", "known_error": "In our tests on over 100 crystals, our DFT code's and VASP's mean charges of an element differed by 0.01 e in the median, and by about 0.3 e at most, in perchlorates, where our DFT code's match a calculation with all the electrons."}, "notes": ["A Bader charge is not an oxidation state: in a salt it's usually smaller, and in an alloy it also counts how the atoms share the space.", "Our own script averages the atoms' charges, and gives any maximum of the density on a bond between two like atoms of a non-metal or metalloid to those atoms.", "Electrons between the atoms, as in an electride, count as an atom's unless the density has a maximum there."], "values": {"mean_charges_e": {"Mg": 1.4, "Zn": -2.53, "Al": -1.93}, "mean_basin_volumes_Å3": {"Mg": 8.7, "Zn": 42.2, "Al": 36.4}}, "structure": {"cell": {"a": 4.654, "c": 17.504}, "sites": [["Mg", "2c", "1/3", "2/3", 0.25], ["Mg", "4e", 0, 0, 0.1542], ["Mg", "4f", "1/3", "2/3", 0.0503], ["Zn", "4f", "1/3", "2/3", 0.6054], ["Al", "2d", "1/3", "2/3", 0.75]], "relaxed_in": "r²SCAN", "starting_structure": "a calculated one from the Alexandria database"}, "ground_state": {"method": "r²SCAN", "program": "our DFT code", "energy_above_hull_meV_per_atom": 88, "magnetic_order": "none"}, "run_times": {"this_property": ["Our DFT code, r²SCAN single point with Bader charges (16 atoms, 363 k-points): 26 s on 4 vCPUs (AMD EPYC)."]}}